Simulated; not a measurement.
{"formula": "C4H8Cl2GeO2", "space_group": "C2/c", "property": "Seebeck coefficient against doping and temperature", "of": {"carriers": "electrons"}, "method": {"name": "Boltzmann equation at a constant relaxation time, on HSE06's bands with spin–orbit coupling, as our own script fitted them to its levels and r²SCAN's", "program": "The DFT code and BoltzTraP2 26.3.1", "known_error": "In our only tests with gaps over 1 eV in r²SCAN, on three oxides and TiCoSb, whose gaps reach 2.2 eV, it fell short of all 14 measured coefficients, typically by a third. Our checks add no k-points between the lines that a note describes, so a value can occasionally be off by several times what they show, above all where many bands cross near an edge, as in a supercell."}, "notes": ["Each mass is that of one parabolic band with as many electrons and the same conductivity or Seebeck coefficient.", "The values without an axis are for grains of all orientations side by side. In so low a symmetry the axes are the conductivity's principal ones, which are found anew at each doping and temperature.", "While one sign of carrier conducts, the coefficient depends on how the relaxation time changes with energy, and not on its length. The second set of values has scattering in proportion to the density of states, which in doped crystals missed measurements by more, nearly always falling short, and sometimes had the wrong sign.", "The highest power factor is sought among the dopings of 10¹⁷ to 10²¹ per cm³ that give the coefficient the carriers' own sign, and leave the Fermi level within 0.5 eV of the gap.", "Doping only moves the Fermi level in the static crystal's bands, which is crude at 10²¹ per cm³. Phonon drag and polarons are left out, and whether the crystal can be so doped or so heated isn't calculated.", "The remaining notes are on the crystal's structure and ground state.", "The gap in r²SCAN+rVV10 is typically 20 to 30% too narrow, by our tests."], "values": {"net_doping_per_cm3": [1e+18, 1e+19, 1e+20, 1e+21], "seebeck_coefficient_microvolt_per_K": {"300 K": [-621, -423, -231, -80], "600 K": [-710, -512, -316, -135], "900 K": [-756, -557, -360, -169]}, "seebeck_coefficient_with_scattering_by_density_of_states_microvolt_per_K": {"300 K": [-567, -369, -180, -56], "600 K": [-661, -463, -268, -100], "900 K": [-714, -515, -319, -136]}, "seebeck_coefficient_by_axis_microvolt_per_K": {"best conducting": {"300 K": [-626, -428, -237, -81], "600 K": [-714, -516, -319, -135], "900 K": [-756, -558, -360, -168]}, "second": {"300 K": [-615, -417, -225, -80], "600 K": [-711, -513, -318, -144], "900 K": [-770, -572, -375, -190]}, "third": {"300 K": [-595, -397, -202, -59], "600 K": [-675, -476, -280, -103], "900 K": [-717, -518, -321, -130]}}, "conductivity_over_relaxation_time_1e18_per_ohm_m_s": {"300 K": [0.021, 0.21, 2.1, 17], "600 K": [0.018, 0.18, 1.8, 16], "900 K": [0.016, 0.16, 1.6, 15]}, "conductivity_over_relaxation_time_by_axis_1e18_per_ohm_m_s": {"best conducting": {"300 K": [0.047, 0.46, 4.6, 41], "600 K": [0.042, 0.42, 4.1, 38], "900 K": [0.037, 0.37, 3.7, 34]}, "second": {"300 K": [0.01, 0.1, 0.97, 7.5], "600 K": [0.0084, 0.084, 0.82, 7.4], "900 K": [0.0077, 0.077, 0.76, 7.2]}, "third": {"300 K": [0.0069, 0.069, 0.64, 3.6], "600 K": [0.0046, 0.046, 0.44, 3.2], "900 K": [0.0034, 0.034, 0.33, 2.7]}}, "fermi_level_above_the_conduction_band_bottom_eV": {"300 K": [-0.12, -0.06, 0.0, 0.12], "600 K": [-0.3, -0.18, -0.06, 0.1], "900 K": [-0.51, -0.33, -0.15, 0.07]}, "conductivity_mass_in_electron_masses": {"300 K": [1.3, 1.3, 1.4, 1.6], "600 K": [1.5, 1.5, 1.6, 1.7], "900 K": [1.7, 1.7, 1.8, 1.9]}, "seebeck_mass_in_electron_masses": {"300 K": [2.7, 2.7, 2.7, 2.8], "600 K": [2.7, 2.7, 2.7, 2.6], "900 K": [2.5, 2.5, 2.5, 2.4]}, "highest_power_factor_over_relaxation_time_1e10_W_per_m_K2_s": {"300 K": 13, "600 K": 30, "900 K": 42}, "doping_at_that_power_factor_per_cm3": {"300 K": 3e+20, "600 K": 7e+20, "900 K": 1e+21}, "seebeck_coefficient_at_that_power_factor_microvolt_per_K": {"300 K": -144, "600 K": -160, "900 K": -172}, "gap_of_these_bands_eV": 5.21}, "structure": {"cell": {"a": 7.521, "b": 11.63, "c": 8.576, "beta": 96.42}, "sites": [["Ge", "4e", 0, 0.0234, 0.25], ["H", "8f", 0.1211, 0.3599, 0.9066], ["H", "8f", 0.1205, 0.4313, 0.4075], ["H", "8f", 0.1636, 0.2899, 0.7294], ["H", "8f", 0.1636, 0.3603, 0.2314], ["C", "8f", 0.0984, 0.3631, 0.7784], ["C", "8f", 0.0984, 0.434, 0.2791], ["O", "8f", 0.1817, 0.4645, 0.7239], ["Cl", "8f", 0.0173, 0.1592, 0.4465]], "relaxed_in": "r²SCAN+rVV10", "starting_structure": "a measured one from the Crystallography Open Database"}, "ground_state": {"method": "r²SCAN+rVV10", "program": "dft", "energy_above_hull_meV_per_atom": 179, "magnetic_order": "none"}, "notes_on_the_results": {"notes": ["The bands are r²SCAN's, corrected by a fit to HSE06's own levels at 36 k-points. Near the edges the fit misses a point that is left out of it by about 3 meV, on average.", "The bands have a gap of 5.21 eV.", "Within 0.3 eV of their bottom, the conduction bands have minima at a point near k = (0.48, 0.02, 0.15) (2 valleys), at the zone-boundary point k = (0.5, 0.5, 0) (2 valleys, 0.11 eV higher) and at a point near k = (0.5, 0, −0.29) (2 valleys, 0.18 eV higher). Here k is in the reciprocal axes of the conventional cell. Valleys with a barrier of under 15 meV between them count as one. Where two bands cross, the interpolation can make the crossing look like a valley.", "The sums count the calculated bands' states within 1.2 eV of the band edges, with BoltzTraP2's limit on the Fermi function's argument (fd._FD_XMAX) set to 60. For the second set, our script finds the mean squared velocity at each energy in bins of 0.005 meV, on up to eight randomly shifted k-meshes.", "BoltzTraP2 interpolated the bands from 601 k-points that symmetry leaves distinct, and misses further points near the edges by about 1 meV. The crystal's lattice planes lie up to 8.5 Å apart, so each k-point near a band edge was put on a line of 12 across the zone, at right angles to those planes. As a check, the sums were repeated with lines of half as many, and with a Fourier series that is smoother from one line to the next, each time with other random shifts. That changes the given tables of Seebeck coefficients and conductivities by 5% or less, with a coefficient's size taken as at least 86 μV/K and at most 500."]}, "run_times": {"this_property": ["r²SCAN single point (34 atoms, 24 k-points): 12 s on 4 vCPUs (AMD EPYC).", "r²SCAN single point (34 atoms, 135 k-points): 14 s on 16 vCPUs (AMD EPYC).", "r²SCAN single point with band energies, 4 runs (34 atoms, 24 k-points): from 8 s (bands at 49 k-points) to 15 s (bands at 78 k-points) on 16 vCPUs (AMD EPYC), summing to 41 s.", "r²SCAN+SOC single point with band energies, 5 runs (34 atoms, 24 k-points): from 15 s (bands at 6 k-points) to 70 s (bands at 114 k-points) on 16 vCPUs (AMD EPYC), summing to 3.3 min.", "Gaussian-process model of a hybrid's correction to the bands, 3 runs: 1 s each on 4 vCPUs (Intel Xeon), summing to 3 s.", "HSE06+SOC single point with band energies, 2 runs (34 atoms, 12 k-points, light settings): 2.1 min (bands at 12 k-points) and 2.8 min (bands at 18 k-points) on 16 vCPUs (AMD EPYC).", "r²SCAN+SOC single point with band energies, 4 runs (34 atoms, 24 k-points): from 71 s to 2.0 min (both of those: bands at 96 k-points) on 16 vCPUs (Intel Xeon), summing to 6.2 min.", "BoltzTraP2, band interpolation and Boltzmann transport, 3 runs (34 atoms, 9 bands): from 14 s (304 irreducible k-points) to 21 s (601 irreducible k-points) on 4 vCPUs (AMD EPYC), summing to 51 s.", "BoltzTraP2, band interpolation and search for valleys (34 atoms, 9 bands, 224 irreducible k-points): 4 s on 4 vCPUs (AMD EPYC).", "Together these used 4.1 vCPU-hours."]}}